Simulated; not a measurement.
{"formula": "CsMnO4", "space_group": "Pnma", "property": "lattice thermal conductivity", "of": {"temperature_K": 300}, "method": {"name": "the phonons' Boltzmann equation with three-phonon, four-phonon and isotope scattering, and wave-like tunnelling between branches, on forces from r²SCAN", "program": "The DFT code, phono3py 4.13 and FourPhonon 1.3, with our own scripts for the force constants", "known_error": "In our tests near 300 K, some in PBEsol, crystals that were too anharmonic for this method or had imaginary modes came out at 0.3 to 4 times the measured value."}, "notes": ["An element's sites are numbered in the order in which the structure lists them.", "Wavevectors q are in the reciprocal axes of the conventional cell.", "The remaining notes are on the crystal's structure and ground state.", "The gap in r²SCAN is typically 20 to 30% too narrow, by our tests."], "caution": "Some of these results are doubtful; see the notes after them.", "structure": {"cell": {"a": 10.042, "b": 5.742, "c": 7.973}, "sites": [["Cs", "4c", 0.1954, 0.25, 0.1483], ["Mn", "4c", 0.04, 0.25, 0.7103], ["O", "4c", 0.126, 0.25, 0.5424], ["O", "4c", 0.3846, 0.25, 0.8312], ["O", "8d", 0.0751, 0.0238, 0.8184]], "relaxed_in": "r²SCAN", "starting_structure": "a measured one from the Crystallography Open Database"}, "values": {"conductivity_W_per_m_K": null}, "ground_state": {"method": "r²SCAN", "program": "dft", "energy_above_hull_meV_per_atom": 0, "magnetic_order": "none"}, "notes_on_the_results": {"notes": ["The conductivity isn't settled, since the calculation gives its phonons a mean width of 50.2% of their frequencies, counting none as over 100%, which is too wide for the method, whose limit is 8%. That width may be the method's error, since the crystal has stiff bonds, with phonons up to 1016 cm⁻¹, and where such bonds swing, as in a molecular ion, this method can overstate four-phonon scattering. Without four-phonon scattering, whose calculated rates are unsure once they are so high, the mean width would be 7.7%. The fitted force constants give no imaginary phonon.", "The solution itself came to 0.58 W/(m K), as a mean over directions. That and the figures below may be far off, and count as no values. In our tests, crystals that were too anharmonic mostly came out at 0.4 to 0.9 times their measured conductivities, but CuI at 4 times. The force constants were fitted to the forces in 58 randomly displaced supercells, with Born charges found by perturbation theory with r²SCAN.", "By direction, the solution came to 0.66 W/(m K) along a, 0.54 along b and 0.55 along c.", "The heat capacity is 1.61 MJ/(m³ K). In displacements as large as classical thermal motion's, the cubic forces are 15% of the harmonic ones. The strongest bonds set that figure, which says little of a loosely held atom. Over all the modes, most of which carry little heat, the phonons' widths are on average 50.2% of their frequencies, and would be 7.7% without four-phonon scattering. Four-phonon collisions make 66% of the scattering of those that carry the heat.", "Half of the heat is carried by phonons below 22 cm⁻¹, and nine tenths below 92, in a spectrum that reaches 1016 and whose widest gap runs from 434 to 934. Half is carried by free paths of over 0.70 nm, in modes that hold 1.0% of the heat capacity. Half is carried by phonons that are faster than 1.1 km/s, and half by those that live longer than 0.66 ps. These medians follow whichever modes still carry the heat, so more scattering can raise them.", "By frequency, in steps of 50 cm⁻¹ from zero, the shares of the heat are 76, 14, 2, 0, 0, 0, 0, 2 and 4%, with 1% above 450. By branch, counted from the lowest at each wavevector, the first 6 carry 29, 23, 7, 6, 3 and 2%, and the other 66 together 29%.", "These are the 8 modes with the largest shares of the heat on this mesh of 225 wavevectors, each with its number of equivalent wavevectors, its frequency, speed and lifetime, and their joint share: branch 1 at q = (1/5, 1/9, 1/5), ×8, 15 cm⁻¹, 1.2 km/s, 2.6 ps, 5.2%; branch 2 at q = (0, 0, 1/5), ×2, 12 cm⁻¹, 1.4 km/s, 4.7 ps, 4.5%; branch 2 at q = (1/5, 1/9, 0), ×4, 12 cm⁻¹, 1.2 km/s, 3.9 ps, 3.8%; branch 1 at q = (0, 1/9, 0), ×2, 6 cm⁻¹, 0.98 km/s, 9.5 ps, 3.2%; branch 1 at q = (0, 0, 1/5), ×2, 8 cm⁻¹, 0.92 km/s, 6.3 ps, 2.8%; branch 1 at q = (1/5, 0, 1/5), ×4, 13 cm⁻¹, 1.3 km/s, 1.9 ps, 2.7%; branch 3 at q = (1/5, 0, 0), ×2, 18 cm⁻¹, 2.6 km/s, 1.0 ps, 2.6%; branch 2 at q = (1/5, 0, 0), ×2, 11 cm⁻¹, 1.6 km/s, 2.5 ps, 2.4%. The modes nearest Γ also stand for the longer waves that the mesh misses, so their shares, and those of the lowest frequencies, depend on the mesh. The four-phonon rates are sampled at random, so the lifetime and share of a mode that is scattered mostly that way can be far off.", "It would be 25% higher without four-phonon scattering, the same with one isotope of each element, and the same by relaxation times. Tunnelling between modes gives 94% of it, or 0.55 W/(m K), which is left out of the shares of the heat above. In grains of 100 nm, whose walls scatter every phonon, it is 0.58 W/(m K), or 100% as much. That includes 0.55 W/(m K) of tunnelling, which was calculated again with the walls' scattering added to the modes' widths. Of the heat in those grains, tunnelling aside, half is carried below 23 cm⁻¹ and nine tenths below 94, and the lowest three branches carry 59%. With tunnelling, the conductivity within such a grain is 0.66 W/(m K) along a, 0.54 along b and 0.55 along c. Tunnelling isn't calculated again for the mean values without four-phonon scattering and with one isotope of each element, but is held at 0.55 W/(m K).", "By the fitted force constants, the lowest optical mode at Γ is 22 cm⁻¹, with 51% of its kinetic energy on O (28% on O1 and 21% on O2), 27% on Cs and 22% on Mn; and the lowest mode of the waves that double the cell, at q = (0, 0, 1/2), is 20 cm⁻¹, moving the atoms mostly along b, with 49% of its kinetic energy on Cs, 29% on O (12% on O3) and 22% on Mn. Under 40 cm⁻¹ the fit can be off by tens of cm⁻¹, and can hide a weak instability. A mode can be low because its atoms are heavy, so these shares needn't show which atom is held most loosely.", "At 300 K its phonons are strongly damped. Heat then also shifts their frequencies, which is left out, and can change the value by a third or more. The widths and the four-phonon share may be too high, and the conductivity too low, since the crystal has stiff bonds, with phonons up to 1016 cm⁻¹, and where such bonds swing, as in a molecular ion, this method can overstate four-phonon scattering.", "A separate calculation of its harmonic spectrum, by frozen waves, found no imaginary mode at its own wavevectors."]}, "run_times": {"this_property": ["Drawing of randomly displaced supercells: 2 s on 4 vCPUs (Intel Xeon).", "r²SCAN single point, 62 runs: from 9 s (72 atoms, 4 k-points) to 40 s (120 atoms, 6 k-points) on 16 vCPUs (AMD EPYC), summing to 20 min.", "r²SCAN DFPT permittivity and Born charges with their ground state (24 atoms, 36 k-points, further k-points of its own for the field's response): 27 s on 16 vCPUs (AMD EPYC).", "phono3py and FourPhonon, phonon Boltzmann transport with three-phonon scattering and randomly sampled four-phonon processes, after a fit of force constants to given forces (24 atoms, 225 three-phonon q-points): 4.6 min on 16 vCPUs (AMD EPYC).", "Together these used 6.6 vCPU-hours."]}}